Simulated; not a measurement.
{"formula": "Mn3Si", "space_group": "Fm-3m", "property": "relaxed structure and ground state", "method": {"name": "MS2", "program": "VASP 6.6.1", "in_general": "The crystal is relaxed with density functional theory in VASP, a plane-wave PAW code, using MS2, a meta-GGA functional, with spin. DFT starts from a learned potential's guess (PET-MAD or PET-OMat) where that lies near the starting structure, and from the starting structure too where the guess goes far. A few collinear magnetic orders are tried wherever a moment survives, and the relaxation keeps the starting symmetry unless such an order lowers it. All this is at 0 K, for perfectly ordered crystals, without zero-point energy, spin–orbit coupling, a Hubbard U or long-range dispersion forces. VASP gives the energies, forces and stresses, and our own optimiser moves the atoms and the cell, with the stress corrected for the finite cutoff. In our tests, runs on one structure settled in states up to 0.17 eV per atom apart, and volumes were up to 8% too small.", "caveats": ["In our tests on magnetic metals, MS2's runs in VASP on one structure settled in states up to 0.17 eV per atom apart."]}, "values": {"volume_Å3_per_atom": 10.84, "density_g_per_cm3": 7.38, "formation_energy_eV_per_atom": -0.345, "band_gap_eV": 0.0, "magnetic_order": "ferromagnetic", "net_spin_moment_μB_per_formula_unit": 3.0, "largest_atomic_spin_moment_μB": 1.02}, "structure": {"cell": {"a": 5.577}, "sites": [["Mn", "4a", 0, 0, 0], ["Mn", "8c", 0.25, 0.25, 0.25], ["Si", "4b", 0.5, 0.5, 0.5]], "relaxed_in": "MS2", "starting_structure": "a measured one from the Crystallography Open Database", "before_relaxation": {"space_group": "Fm-3m", "cell": {"a": 5.722}, "sites": [["Mn", "4a", 0, 0, 0], ["Mn", "8c", 0.25, 0.25, 0.25], ["Si", "4b", 0.5, 0.5, 0.5]]}}, "measured": ["Measured at an unlisted temperature: a = 5.722 Å (Acta Chemica Scandinavica, 1960; COD 9015794). The relaxed volume is 7.4% smaller."], "notes_on_the_results": {"notes": ["Relaxed Mn₃Si: space group Fm-3m, 4 atoms in the primitive cell, 10.84 Å³ per atom, 7.38 g/cm³", "Neighbours: Mn1 has 8 Mn at 2.42 Å and 6 Si at 2.79 Å. Mn2 has 10 Mn (4 at 2.42 and 6 at 2.79 Å) and 4 Si at 2.42 Å. Si has 14 Mn (8 at 2.42 and 6 at 2.79 Å). The shortest Si–Si distance is 3.94 Å.", "Formation energy: −0.345 eV per atom, from antiferromagnetic distorted δ-Mn (space group I4/mmm, not its usual form) and Si (space group Fd-3m).", "Magnetism: ferromagnetic, with a net moment of 3.00 μB per formula unit (μ₀M = 0.806 T). The moments within atomic spheres, whose radii are about 0.4 of each atom's shortest bond and so grow with it, are Mn1 1.02, Mn2 0.93 μB.", "This is the lowest state found from 14 collinear starts. On the structure relaxed from parallel spins, rougher runs with fewer k-points give the states these energies in meV per Mn, by the share of pairs that are opposed: parallel, 0; parallel on Mn1 with Mn2 opposed (0.8 to 2.4 μB on Mn), +10.2; half of Mn1–Mn2 at 2.42 Å and 1/3 of Mn2–Mn2 at 2.79 Å, +29. With each relaxed and with the full k-points, the best other state lies 25 meV per Mn higher. The list leaves out further states, from +30 up.", "Band gap (MS2): none, so it is a metal. The density of states at the Fermi level, averaged over about 0.1 eV, is 0.43 per eV per atom. Its spin polarisation is 100%, in favour of the minority spin. It is a half-metal: the majority spin has a gap of 1.11 eV, with the Fermi level 0.38 eV above the gap's lower edge."]}, "run_times": {"this_calculation": ["VASP, MS2 single point, 14 runs (light settings): from 52 s (4 atoms, 8×8×8 k-mesh) to 80 min (8 atoms, 256 k-points, spin-polarised) on 4 vCPUs, summing to 2.7 h.", "VASP, MS2 single point, 4 runs (spin-polarised): from 6.2 min (8 atoms, 490 k-points) to 25 min (16 atoms, 280 k-points) on 16 vCPUs, summing to 50 min.", "The learned potential PET-OMat, finite-difference Hessian to precondition DFT's relaxation, 12 runs: from 7 s to 11 s (both of those: 4 atoms) on 4 vCPUs (AMD EPYC), summing to 1.8 min.", "VASP, MS2 relaxation, 2 runs (4 atoms, 432 k-points, spin-polarised, 3 steps): 7.2 to 16 min each on 4 vCPUs (AMD EPYC).", "VASP, MS2 relaxation, 9 runs (spin-polarised): from 6.8 min (4 atoms, 7×7×7 k-mesh, 5 steps) to 89 min (16 atoms, 108 k-points, 9 steps) on 16 vCPUs, summing to 4.0 h.", "VASP, MS2 relaxation (16 atoms, 280 k-points, spin-polarised, 4 steps): 47 min on 32 vCPUs (AMD EPYC).", "VASP, MS2 single point with band energies (4 atoms, 14×14×14 k-mesh, bands at 124 k-points, spin-polarised): 5.4 min on 16 vCPUs (Intel Xeon).", "Together these used 116 vCPU-hours."]}}